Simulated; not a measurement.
{"material": "amorphous SiO₂/largely crystalline HfO₂ with an oxide layer of Zr, at 3.6×10¹⁴ cations/cm²", "family": "thinner and thicker dipole layers between amorphous silica and largely crystalline hafnia", "design": {"dopant": "Zr", "codopant": null, "share": 50, "cations": 4}, "added_cations_1e14_per_cm2": {"Zr": 3.63}, "method": "Learned potentials made this structure. NEP89 quenched the two films, and PET-MAD relaxed them, and then, with every mass set to 25 u, melted the middle of the stack at 5000 K, held it at 3200 K for 4.5 ps, cooled it to 1400 K in 9 ps and then to 100 K, and relaxed it. r²SCAN at 500 eV (PAW, Γ point, dipole correction) then relaxed it for up to 12 steps, towards 0.12 eV/Å. Atoms tagged 0 stayed where the potentials put them, and those tagged 2 moved as one body. The undoped stacks' and crystalline oxides' values were calculated beforehand in the DFT code, with the same PAW files. A threshold shift is the vacuum step of a blank, which is the same stack with a layer of HfO₂, less this stack's. The blank's layer has as many cations as this one. What HSE06 adds to the blank is taken from a blank with eight. No cell was tested for whether bonds still join the silica to the hafnia.", "check_against_measurements": "At this dose the method failed its check. With La, Al and Y, mean shifts from the blank were 0.165 V off, where predicting no shift gives 0.166, though the three came out in the measured order. From the stack with no layer, which wasn't the check's zero, they were 0.05 V off. The measured values were interpolated or scaled from other doses, and the other elements and quantities are unchecked at this one. No measured shift was compared for Zr.", "limits": "There is no silicon channel, gate metal or fixed charge, and the layer was put at the interface by hand. The potentials have no explicit long-range electrostatics. PET-MAD's energies favour large dipoles more than r²SCAN's do, so it probably exaggerates differences between layers. The slab's free faces can set its gap. The melt's height is fixed by an assumed volume for each oxide, which the added thickness mostly repeats.", "note": "This is one small glass. Its step scatters from glass to glass by 0.6 to 1.2 V, depending on the layer, so only the mean of many is a prediction. A state's shares are as the DFT code divides it among the atoms, and another division would give other shares.", "zero_of_the_shifts": "The blank only adds HfO₂ to HfO₂, which should shift nothing, yet its vacuum step lies 0.21 ± 0.05 V from that of the stack with no layer, for an unknown cause. So the zero of these shifts is unsure by about that much, and those from the blank were mostly more negative than the measured ones. This layer's mean shift is negative from the blank and positive from the stack with no layer, so the calculation doesn't show which way it moves a threshold.", "threshold_shift_of_all_cells_V": {"mean": -0.005, "standard_error": 0.066, "cells": 126, "mean_from_the_stack_with_no_layer": 0.207}, "r2SCAN": {"vacuum_step_hafnia_less_silica_eV": -2.226, "slab_gap_eV": 4.214, "highest_filled_state_shares": {"Si": 0.03, "O": 0.96, "Hf": 0.0, "Zr": 0.01}, "lowest_empty_state_shares": {"Si": 0.0, "O": 0.4, "Hf": 0.6, "Zr": 0.0}, "threshold_shift_V": 0.667, "largest_force_left_eV_per_angstrom": 0.119, "dopants": {"Zr": {"effective_coordination_number": 5.19, "oxygen_bond_angstrom": 2.069, "share_of_its_oxygens_on_Si": 0.38, "share_of_its_oxygens_on_Hf": 0.62}}, "Si_O_Si_bridges": 41, "oxygens_on_one_Si": 14, "O_O_bonds": 0}, "structure_from_the_learned_potentials": {"cell_angstrom": [10.5, 10.5, 28.0], "elements": "Si O Si O Si O Si Si O O O Si O Si O O O Si O O O O Si O Si O O O O Si O O O O O O Si Si Si Si Si O O O O O Si O O O O O O O O O Si O O O Si Si O O O Si O Si O O Si Si O O Hf Hf O O Hf O Hf O O O O Hf Hf O Hf O Hf O O Hf O O O O O Hf O Hf O O O O Hf O O O O Hf O O Hf O O Hf Hf O O Hf O Hf Hf O Hf O O O Hf O O O Hf O O O O O O Hf Hf O O O O O Zr O Zr Zr O O O Zr", "tags": "010100001111110111111101100110010010111010000111100000100001010011010010121221122121122112221112211121211111221211112211122212121221221222121222111111111111", "positions_angstrom": [[3.743, 9.258, 7.354], [4.85, 3.974, 11.148], [0.996, 9.025, 6.512], [2.704, 0.27, 12.824], [5.669, 6.847, 7.52], [3.729, 0.395, 7.568], [1.188, 6.043, 6.193], [9.689, 3.949, 5.962], [7.07, 9.124, 12.336], [3.916, 6.442, 11.197], [8.599, 6.712, 13.559], [8.71, 1.106, 9.449], [1.569, 7.514, 10.333], [1.467, 3.788, 10.646], [6.398, 7.084, 8.945], [9.768, 9.089, 12.411], [5.768, 6.164, 12.914], [8.736, 5.101, 13.656], [0.146, 4.303, 9.88], [8.661, 10.212, 10.274], [7.844, 4.324, 14.743], [1.381, 2.262, 11.276], [3.985, 4.706, 6.314], [8.14, 1.18, 15.334], [0.444, 3.49, 14.211], [5.349, 4.508, 5.389], [6.988, 3.467, 7.222], [8.935, 2.225, 10.632], [10.035, 2.552, 13.23], [10.188, 5.199, 8.627], [9.614, 4.097, 7.589], [8.126, 8.916, 14.815], [8.946, 6.193, 8.912], [3.477, 3.138, 6.553], [1.743, 5.055, 11.627], [4.702, 2.614, 8.635], [5.299, 5.538, 11.485], [8.436, 9.114, 11.454], [4.1, 2.982, 10.083], [4.295, 1.884, 7.25], [8.765, 2.769, 12.156], [2.595, 9.152, 6.205], [4.532, 5.652, 7.565], [8.241, 4.316, 5.256], [0.747, 9.041, 8.123], [2.718, 3.719, 9.635], [2.301, 6.588, 11.5], [8.359, 7.671, 10.741], [8.686, 4.412, 12.187], [8.18, 1.117, 6.218], [0.695, 7.567, 5.846], [9.844, 1.242, 8.228], [0.072, 10.287, 6.024], [0.232, 5.026, 5.376], [1.801, 10.23, 10.358], [2.716, 5.594, 5.789], [6.854, 4.629, 6.071], [5.634, 1.477, 6.438], [7.288, 1.22, 8.629], [7.424, 2.213, 12.842], [9.772, 1.103, 6.576], [7.94, 10.153, 15.763], [5.046, 8.304, 7.017], [3.22, 8.6, 8.747], [6.738, 5.534, 10.684], [7.644, 6.576, 9.828], [6.85, 6.189, 6.581], [1.772, 8.868, 9.432], [0.929, 5.877, 7.804], [10.278, 2.436, 5.778], [2.383, 0.914, 11.353], [7.044, 1.832, 7.133], [6.702, 1.257, 18.927], [2.911, 3.057, 20.731], [6.767, 2.558, 14.688], [1.663, 6.549, 22.317], [5.766, 4.804, 22.741], [1.71, 8.015, 18.323], [2.89, 9.947, 18.473], [0.516, 4.8, 22.744], [1.663, 3.051, 22.317], [3.638, 1.31, 18.922], [8.161, 3.051, 20.732], [9.34, 8.368, 19.051], [8.97, 3.041, 17.397], [9.574, 8.299, 21.213], [6.913, 3.052, 22.318], [6.387, 3.069, 16.788], [2.906, 3.181, 18.574], [0.518, 8.3, 22.738], [4.325, 8.303, 21.213], [5.44, 10.053, 20.928], [4.08, 4.772, 19.167], [10.454, 7.739, 13.63], [3.758, 9.563, 16.71], [0.518, 1.302, 22.74], [8.16, 6.554, 20.731], [9.344, 1.062, 19.029], [4.976, 1.396, 14.49], [5.39, 8.291, 16.829], [2.959, 4.805, 22.689], [8.14, 6.606, 18.632], [0.189, 6.548, 20.928], [5.187, 4.02, 14.671], [4.162, 8.354, 19.041], [1.064, 10.364, 17.682], [7.761, 10.129, 18.688], [0.508, 8.386, 15.376], [0.191, 3.052, 20.927], [2.909, 10.051, 20.73], [9.125, 10.044, 16.968], [9.576, 4.8, 21.214], [1.664, 5.149, 18.125], [6.805, 5.12, 18.233], [10.302, 1.444, 17.273], [2.01, 3.546, 13.871], [8.21, 1.305, 22.689], [1.662, 10.05, 22.314], [0.087, 8.462, 17.307], [1.0, 2.705, 18.228], [6.443, 6.787, 15.815], [9.576, 1.302, 21.214], [5.767, 1.302, 22.743], [6.911, 6.552, 22.316], [7.407, 3.079, 18.563], [2.96, 8.302, 22.688], [3.06, 6.526, 18.631], [2.959, 1.303, 22.682], [6.645, 10.022, 16.754], [8.207, 4.803, 22.686], [4.325, 4.803, 21.214], [9.335, 4.864, 19.13], [8.21, 8.302, 22.689], [8.159, 10.053, 20.732], [10.404, 4.562, 17.433], [5.439, 3.052, 20.929], [2.91, 6.552, 20.731], [5.768, 8.304, 22.74], [6.832, 8.158, 18.397], [0.187, 10.051, 20.928], [4.246, 6.532, 17.027], [4.327, 1.302, 21.212], [6.913, 10.052, 22.318], [5.439, 6.554, 20.926], [1.734, 7.28, 12.872], [5.12, 8.8, 14.712], [3.673, 3.724, 16.783], [9.641, 6.498, 17.158], [6.639, 7.772, 13.782], [2.597, 1.178, 15.565], [3.685, 10.361, 14.594], [5.592, 4.986, 16.436], [3.791, 1.561, 10.822], [0.312, 3.105, 15.8], [10.333, 5.044, 14.152], [3.485, 2.881, 14.989]]}, "structure_after_r2SCAN": {"cell_angstrom": [10.5, 10.5, 28.0], "elements": "Si O Si O Si O Si Si O O O Si O Si O O O Si O O O O Si O Si O O O O Si O O O O O O Si Si Si Si Si O O O O O Si O O O O O O O O O Si O O O Si Si O O O Si O Si O O Si Si O O Hf Hf O O Hf O Hf O O O O Hf Hf O Hf O Hf O O Hf O O O O O Hf O Hf O O O O Hf O O O O Hf O O Hf O O Hf Hf O O Hf O Hf Hf O Hf O O O Hf O O O Hf O O O O O O Hf Hf O O O O O Zr O Zr Zr O O O Zr", "tags": "010100001111110111111101100110010010111010000111100000100001010011010010121221122121122112221112211121211111221211112211122212121221221222121222111111111111", "positions_angstrom": [[3.743, 9.258, 7.354], [4.782, 3.941, 11.136], [0.996, 9.025, 6.512], [2.561, 0.26, 12.766], [5.669, 6.847, 7.52], [3.729, 0.395, 7.568], [1.188, 6.043, 6.193], [9.689, 3.949, 5.962], [7.009, 9.156, 12.261], [3.898, 6.429, 11.124], [8.513, 6.715, 13.496], [8.705, 1.081, 9.418], [1.544, 7.494, 10.297], [1.44, 3.771, 10.61], [6.398, 7.084, 8.945], [9.718, 9.061, 12.369], [5.747, 6.138, 12.821], [8.616, 5.108, 13.573], [0.113, 4.31, 9.887], [8.653, 10.175, 10.224], [7.684, 4.335, 14.619], [1.315, 2.249, 11.229], [3.985, 4.706, 6.314], [7.92, 1.166, 15.11], [0.3, 3.448, 14.1], [5.349, 4.508, 5.389], [6.988, 3.467, 7.222], [8.91, 2.22, 10.564], [9.881, 2.528, 13.133], [10.188, 5.199, 8.627], [9.614, 4.097, 7.589], [7.991, 8.878, 14.736], [8.946, 6.193, 8.912], [3.477, 3.138, 6.553], [1.746, 5.036, 11.584], [4.702, 2.614, 8.635], [5.263, 5.499, 11.406], [8.39, 9.096, 11.407], [4.054, 2.95, 10.061], [4.295, 1.884, 7.25], [8.652, 2.803, 12.041], [2.595, 9.152, 6.205], [4.532, 5.652, 7.565], [8.241, 4.316, 5.256], [0.747, 9.041, 8.123], [2.675, 3.674, 9.584], [2.289, 6.566, 11.446], [8.296, 7.614, 10.772], [8.641, 4.448, 12.092], [8.18, 1.117, 6.218], [0.695, 7.567, 5.846], [9.844, 1.242, 8.228], [0.072, 10.287, 6.024], [0.232, 5.026, 5.376], [1.75, 10.215, 10.315], [2.716, 5.594, 5.789], [6.854, 4.629, 6.071], [5.634, 1.477, 6.438], [7.288, 1.22, 8.629], [7.26, 2.301, 12.656], [9.772, 1.103, 6.576], [7.734, 10.164, 15.6], [5.046, 8.304, 7.017], [3.22, 8.6, 8.747], [6.697, 5.445, 10.595], [7.628, 6.53, 9.811], [6.85, 6.189, 6.581], [1.762, 8.851, 9.412], [0.929, 5.877, 7.804], [10.278, 2.436, 5.778], [2.303, 0.907, 11.294], [7.044, 1.832, 7.133], [6.44, 1.27, 18.718], [2.608, 3.059, 20.525], [6.575, 2.571, 14.494], [1.359, 6.551, 22.111], [5.463, 4.805, 22.535], [1.454, 8.031, 18.159], [2.644, 9.941, 18.272], [0.213, 4.802, 22.538], [1.36, 3.053, 22.111], [3.382, 1.307, 18.736], [7.858, 3.052, 20.525], [9.072, 8.364, 18.859], [8.737, 3.044, 17.163], [9.271, 8.301, 21.007], [6.61, 3.054, 22.112], [6.181, 3.069, 16.587], [2.655, 3.174, 18.364], [0.215, 8.302, 22.532], [4.022, 8.305, 21.007], [5.137, 10.055, 20.722], [3.794, 4.778, 18.973], [10.403, 7.673, 13.53], [3.544, 9.52, 16.535], [0.215, 1.304, 22.534], [7.857, 6.556, 20.525], [9.064, 1.104, 18.854], [4.828, 1.38, 14.324], [5.178, 8.258, 16.678], [2.656, 4.807, 22.483], [7.874, 6.603, 18.41], [-0.115, 6.55, 20.722], [5.005, 4.032, 14.492], [3.903, 8.341, 18.848], [0.828, 10.377, 17.513], [7.496, 10.15, 18.491], [0.391, 8.374, 15.256], [-0.112, 3.054, 20.721], [2.606, 10.053, 20.524], [8.906, 10.092, 16.81], [9.272, 4.801, 21.008], [1.431, 5.163, 17.834], [6.545, 5.095, 18.09], [10.087, 1.464, 17.118], [1.85, 3.503, 13.725], [7.907, 1.307, 22.483], [1.358, 10.052, 22.108], [-0.16, 8.481, 17.145], [0.735, 2.736, 18.108], [6.298, 6.776, 15.73], [9.272, 1.304, 21.007], [5.464, 1.303, 22.537], [6.608, 6.554, 22.11], [7.193, 3.073, 18.355], [2.657, 8.304, 22.482], [2.801, 6.522, 18.413], [2.656, 1.305, 22.476], [6.426, 10.021, 16.57], [7.904, 4.805, 22.48], [4.022, 4.805, 21.008], [9.082, 4.864, 18.914], [7.907, 8.304, 22.483], [7.856, 10.055, 20.526], [10.153, 4.58, 17.212], [5.136, 3.054, 20.723], [2.607, 6.554, 20.525], [5.465, 8.306, 22.534], [6.576, 8.171, 18.254], [-0.117, 10.052, 20.721], [4.016, 6.528, 16.826], [4.024, 1.304, 21.006], [6.61, 10.054, 22.112], [5.136, 6.556, 20.72], [1.72, 7.25, 12.824], [4.985, 8.77, 14.567], [3.484, 3.719, 16.61], [9.389, 6.514, 16.962], [6.55, 7.784, 13.669], [2.479, 1.171, 15.476], [3.554, 10.332, 14.487], [5.377, 4.978, 16.259], [3.731, 1.534, 10.8], [0.166, 3.034, 15.669], [10.207, 5.019, 14.12], [3.331, 2.847, 14.83]]}, "run_times": ["melt and quench of 2 cells with the learned potential PET-MAD, 64 runs (156 atoms): 1,876 to 5,556 s each on 4 vCPUs (AMD EPYC, Intel Xeon).", "r²SCAN relaxation, 128 runs (156 atoms): 100 to 693 s each on 16 vCPUs (AMD EPYC, Intel Xeon).", "HSE06 single point, 4 runs (156 atoms): 367 to 879 s each on 16 vCPUs (AMD EPYC, Intel Xeon)."]}